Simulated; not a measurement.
{"material": "GaN with Zn on 25% of the cation sites and Ti on 25% of the cation sites, stress-free", "series": ["GaN with 12 X on cation sites and 12 Ti on cation sites, in a cell of 48 formula units, stress-free: the element X changes", "GaN with n Zn on cation sites and n Ti on cation sites, in a cell of 48 formula units, stress-free: the number n changes", "GaN with 12 Zn on cation sites and 12 X on cation sites, in a cell of 48 formula units, stress-free: the element X changes"], "method": "Plane-wave PAW DFT in our DFT code, with static nuclei, in a neutral periodic cell of 48 formula units, Ga24Zn12Ti12N48. Structures were searched with the learned potential PET-MAD, which also proposed the steps, and relaxed on r²SCAN+rVV10's forces at the k-point (¼, ¼, ¼). Values in r²SCAN, PBEsol and LDA are each relaxed again in that functional, on its own lattice, and HSE06's are single points on the r²SCAN+rVV10 structures. Energies, gaps and charges are taken on four k-points that include Γ, after a search for lower electronic states, which also tries spin in the main method, and in the others if the gap is narrow. A gap is between the last filled and the first empty level there, a defect's included. The smooth cutoff is centred at 570 eV, or 510 eV in HSE06. The cell's size and c/a are free, and it keeps its hexagonal shape. The cations are in one fixed quasi-random arrangement. Coordinations are Hoppe's effective ones, with their weighted bond lengths. The dopants' and vacancies' sites aren't searched again in the reversed state, so it can differ in energy. Uniform reversal is a climbing elastic band on which the columns of atoms along c are held in step. The atoms are otherwise free. A barrier is its top over the starting state. That top wasn't tested for a second unstable direction, so a lower way may lie beside it. The polarisation is half the charge that a reversal moves along c, by Berry phases. Those phases, and the images' and the reversed state's energies, are at (¼, ¼, ¼). The steepest slope is the field along c at which the band's own path would run downhill throughout. Nothing is relaxed in a field, so it only estimates the intrinsic coercive field. Real films switch by nuclei and moving walls, at lower fields. The free path holds no atoms, and its barrier depends on the cell's size. It was searched with PET-MAD, on which its way between the saddles rests. The other methods have only the saddle that is highest in the main one.", "known_errors": ["The checks against measurements give mean differences, for r²SCAN+rVV10 unless another method is named. Our marks were set beforehand. A value's is in brackets, and changes between compositions or stresses have to be within 50% of their size, with 80% going the right way.", "The polarisation, against the remanent one of AlScN, AlBN, AlYN, AlGdN, GaScN and ZnMgO films: 7% off on 15 values (mark 10%); the changes are 37% off; 6 of 6 go the right way. This met our marks.", "The steepest slope of a uniform reversal's energy against its polarisation, in stress-free cells, against alloy films' coercive fields: 4.0 times as large on 9 values (mark 50%). This missed our marks. In clamped AlScN it's 6 times. Films switch by nuclei and moving walls.", "That slope's relative changes, against those of coercive fields: the changes are 39% off; 12 of 14 go the right way. This met our marks.", "Barriers have no measured values. Other dopants weren't checked, nor the effects of vacancies.", "VASP's r²SCAN+rVV10 differs by 1% on 6 barriers (of 228 meV per formula unit on average).", "In undoped crystals, on 24 barriers (of 409 meV per formula unit on average), the differences from the RPA are 3% for r²SCAN+rVV10, 4% for r²SCAN, 8% for PBEsol, 4% for LDA and 2% for HSE06.", "The free path is searched twice, the second time harder, and the lower sound one is kept. ", "Our DFT code warns that the Berry phases' mesh is coarse, but 2×2×4 k-points changed 7 polarisations by 0.2% at most.", "Another quasi-random arrangement of the dopants changed 12 uniform barriers by 4% on average, and 19 meV per formula unit at most."], "starting_state": {"r²SCAN+rVV10": {"a_A": 3.224, "c_A": 5.184, "c_over_a": 1.608, "mean_u": 0.3794, "least_and_most_buckling_of_a_column_A": [0.55, 0.68], "volume_per_cation_site_A3": 23.33, "by_element": {"Ga": {"coordination": 3.9, "bond_A": 1.945, "bader_charge_e": 1.66}, "Zn": {"coordination": 3.9, "bond_A": 2.025, "bader_charge_e": 1.13}, "Ti": {"coordination": 3.9, "bond_A": 1.92, "bader_charge_e": 2.03}, "N": {"coordination": 3.9, "bond_A": 1.955, "bader_charge_e": -1.62}}}, "gap_eV": {"r²SCAN+rVV10": 1.42, "HSE06": 2.31}}, "uniform_reversal": {"by the layered hexagonal structure": {"motion": "Each buckled layer flattens, and buckles the other way.", "barrier_meV_per_formula_unit": {"r²SCAN+rVV10": 227.5, "r²SCAN": 238.5, "PBEsol": 211.7, "LDA": 213.5, "HSE06": 236.7}, "polarisation_uC_per_cm2": {"r²SCAN+rVV10": 127.4, "r²SCAN": 126.9, "PBEsol": 127.5, "LDA": 130.0}, "steepest_slope_as_a_field_there_and_back_MV_per_cm": {"r²SCAN+rVV10": [22.5, 21.0], "r²SCAN": [24.1, 22.2], "PBEsol": [21.0, 19.4], "LDA": [20.9, 19.5]}, "reversed_state's_energy_meV_per_formula_unit": {"r²SCAN+rVV10": 10.0, "r²SCAN": 10.1, "PBEsol": 8.8, "LDA": 8.7}, "r²SCAN+rVV10": {"anions'_mean_travel_against_the_cations_A": 1.247, "effective_charge_of_an_anion_over_that_travel_e": -2.97, "images": {"charge_switched_uC_per_cm2": [0.0, 6.3, 16.0, 31.3, 54.8, 88.0, 127.8, 164.6, 197.0, 221.3, 237.4, 247.9, 254.8], "energy_meV_per_formula_unit": [0.0, 12.5, 44.4, 91.2, 148.8, 203.4, 227.5, 207.2, 157.2, 100.1, 53.1, 21.8, 10.0], "largest_force_left_eV_per_A": 0.04}}, "top": {"r²SCAN+rVV10": {"a_A": 3.371, "c_A": 4.547, "c_over_a": 1.349, "mean_u": 0.5005, "least_and_most_buckling_of_a_column_A": [-0.01, 0.01], "volume_per_cation_site_A3": 22.37, "by_element": {"Ga": {"coordination": 4.0, "bond_A": 1.972, "bader_charge_e": 1.7}, "Zn": {"coordination": 4.0, "bond_A": 2.052, "bader_charge_e": 1.15}, "Ti": {"coordination": 4.1, "bond_A": 1.964, "bader_charge_e": 2.05}, "N": {"coordination": 4.0, "bond_A": 1.986, "bader_charge_e": -1.65}}}, "gap_eV": {"r²SCAN+rVV10": 1.0, "HSE06": 1.89}}}}, "lowest_free_path_found": {"search": "PET-MAD relaxed 10 paths, towards 1 reversed state. The one that was kept, by its r²SCAN+rVV10 top, began as the route by the layered hexagonal structure, taken by single columns. It has 18 high summits in PET-MAD, of which r²SCAN+rVV10 refined 1.", "barrier_meV_per_formula_unit": {"r²SCAN+rVV10": 91.3, "r²SCAN": 86.1, "PBEsol": 84.7, "LDA": 90.5, "HSE06": 82.8}, "r²SCAN+rVV10": {"barrier_eV_per_cell": 4.38, "barrier_over_the_lowest_uniform_one": 0.4, "columns_at_the_top": {"under a fifth of the way": 13, "on their way": 1, "over four fifths of the way": 10}}, "top": {"r²SCAN+rVV10": {"a_A": 3.239, "c_A": 5.243, "c_over_a": 1.619, "mean_u": 0.4823, "least_and_most_buckling_of_a_column_A": [-0.7, 0.71], "volume_per_cation_site_A3": 23.81, "by_element": {"Ga": {"coordination": 3.8, "bond_A": 1.939, "bader_charge_e": 1.66}, "Zn": {"coordination": 3.8, "bond_A": 2.017, "bader_charge_e": 1.13}, "Ti": {"coordination": 3.9, "bond_A": 1.922, "bader_charge_e": 2.04}, "N": {"coordination": 3.8, "bond_A": 1.951, "bader_charge_e": -1.62}}}, "gap_eV": {"r²SCAN+rVV10": 1.46, "HSE06": 2.36}}}, "changes": {"from": "GaN, stress-free", "the barrier to uniform reversal by the layered hexagonal structure, in meV per formula unit": {"r²SCAN+rVV10": -262.7, "r²SCAN": -256.9, "PBEsol": -256.4, "LDA": -273.5, "HSE06": -253.0, "methods_agree_on_the_sign": "yes"}, "the barrier on the lowest free path found, in meV per formula unit": {"r²SCAN+rVV10": -34.9, "r²SCAN": -33.9, "PBEsol": -33.8, "LDA": -36.1, "HSE06": -33.6, "methods_agree_on_the_sign": "yes"}, "the polarisation that reverses by the layered hexagonal structure, in μC/cm²": {"r²SCAN+rVV10": -6.8, "r²SCAN": -6.6, "PBEsol": -6.2, "LDA": -6.6, "methods_agree_on_the_sign": "yes"}}, "r²SCAN+rVV10_structure_at_the_top_by_the_layered_hexagonal_structure": {"cell_A": [[10.114, 0.0, 0.0], [0.0, 11.678, 0.0], [0.0, 0.0, 9.093]], "fractional_positions": {"Ga": "0.9995 0.0034 0.9871; 0.1667 0.2484 0.9777; 0.9952 0.0010 0.4515; 0.1669 0.2491 0.4600; 0.0040 0.1685 0.7186; 0.1651 0.4135 0.7215; 0.9976 0.6686 0.2175; 0.9991 0.4990 0.4628; 0.9975 0.6609 0.7206; 0.3338 0.1628 0.2256; 0.4966 0.4144 0.2174; 0.4992 0.2489 0.4858; 0.4980 0.9211 0.2131; 0.5007 0.9222 0.7270; 0.8370 0.2471 0.9665; 0.6703 0.0011 0.4701; 0.8350 0.2470 0.4736; 0.6684 0.1678 0.7250; 0.8342 0.4153 0.7185; 0.6640 0.4953 0.9604; 0.8303 0.9165 0.2077; 0.6651 0.4973 0.4807; 0.8333 0.7532 0.4729; 0.6748 0.6657 0.7265", "Zn": "0.0020 0.1663 0.2199; 0.1712 0.4151 0.2147; 0.1700 0.9158 0.2197; 0.1649 0.9213 0.7194; 0.3282 0.0019 0.9638; 0.3313 0.0004 0.4752; 0.3290 0.1621 0.7120; 0.4973 0.4180 0.7253; 0.3320 0.5027 0.9588; 0.3359 0.6656 0.7239; 0.6679 0.0019 0.9691; 0.8358 0.7509 0.9652", "Ti": "0.0032 0.4985 0.9763; 0.1658 0.7556 0.9557; 0.1623 0.7538 0.4831; 0.4955 0.2509 0.9550; 0.5033 0.7523 0.9617; 0.3317 0.6654 0.2190; 0.3311 0.4979 0.4781; 0.5051 0.7532 0.4782; 0.6634 0.1669 0.2148; 0.8293 0.4151 0.2213; 0.6704 0.6659 0.2148; 0.8378 0.9216 0.7330", "N": "0.9923 0.9963 0.2204; 0.1701 0.2481 0.2181; 0.9992 0.1664 0.4822; 0.1632 0.4197 0.4719; 0.9908 0.0031 0.7185; 0.1647 0.2533 0.7203; 0.9999 0.1668 0.9569; 0.1613 0.4176 0.9640; 0.9918 0.5020 0.2111; 0.1654 0.7391 0.2200; 0.9969 0.6645 0.4667; 0.1530 0.9084 0.4701; 0.9962 0.4975 0.7280; 0.1615 0.7423 0.7194; 0.0050 0.6639 0.9718; 0.1553 0.9113 0.9691; 0.3382 0.9987 0.2217; 0.5046 0.2483 0.2129; 0.3359 0.1746 0.4579; 0.5011 0.4148 0.4564; 0.3382 0.9948 0.7178; 0.5067 0.2492 0.7305; 0.3358 0.1748 0.9813; 0.5004 0.4176 0.9852; 0.3368 0.5066 0.2364; 0.5066 0.7506 0.2197; 0.3360 0.6714 0.4555; 0.5113 0.9090 0.4701; 0.3284 0.4992 0.7003; 0.5109 0.7493 0.7207; 0.3366 0.6764 0.9859; 0.5045 0.9092 0.9698; 0.6655 0.9988 0.2288; 0.8278 0.2533 0.2207; 0.6669 0.1690 0.4611; 0.8333 0.4161 0.4607; 0.6687 0.0044 0.7112; 0.8309 0.2530 0.7207; 0.6682 0.1719 0.9806; 0.8324 0.4150 0.9810; 0.6665 0.5002 0.2231; 0.8319 0.7503 0.2280; 0.6677 0.6642 0.4603; 0.8326 0.9162 0.4773; 0.6731 0.5025 0.7197; 0.8367 0.7475 0.7110; 0.6660 0.6607 0.9816; 0.8371 0.9183 0.9623"}}, "run_times": ["one route's r²SCAN+rVV10 relaxations and elastic bands in our DFT code, with starts and steps from PET-MAD (96 atoms): 888 s on 8 vCPUs (AMD EPYC).", "a search for paths with PET-MAD, and its r²SCAN+rVV10 saddles in our DFT code, 2 runs (96 atoms): 2,723 to 6,781 s each on 16 vCPUs (AMD EPYC, Intel Xeon).", "r²SCAN+rVV10 single points in our DFT code, with a search for lower electronic states and Bader charges (96 atoms): 702 s on 16 vCPUs (AMD EPYC).", "the phases, bands and saddle relaxed again in r²SCAN, in our DFT code, with steps from PET-MAD (96 atoms): 615 s on 8 vCPUs (AMD EPYC).", "r²SCAN single points in our DFT code, with a search for lower electronic states (96 atoms): 256 s on 16 vCPUs (AMD EPYC).", "the phases, bands and saddle relaxed again in PBEsol, in our DFT code, with steps from PET-MAD (96 atoms): 689 s on 8 vCPUs (AMD EPYC).", "PBEsol single points in our DFT code, with a search for lower electronic states (96 atoms): 80 s on 16 vCPUs (AMD EPYC).", "the phases, bands and saddle relaxed again in LDA, in our DFT code, with steps from PET-MAD (96 atoms): 491 s on 8 vCPUs (AMD EPYC).", "LDA single points in our DFT code, with a search for lower electronic states (96 atoms): 189 s on 16 vCPUs (AMD EPYC).", "HSE06 single points in our DFT code, with a search for lower electronic states (96 atoms): 156 s on one H200.", "r²SCAN+rVV10 single points in our DFT code, with a search for lower electronic states and Berry phases (96 atoms): 404 s on 16 vCPUs (AMD EPYC).", "r²SCAN single points in our DFT code, with a search for lower electronic states and Berry phases (96 atoms): 415 s on 16 vCPUs (AMD EPYC).", "PBEsol single points in our DFT code, with a search for lower electronic states and Berry phases (96 atoms): 108 s on 16 vCPUs (AMD EPYC).", "LDA single points in our DFT code, with a search for lower electronic states and Berry phases (96 atoms): 123 s on 16 vCPUs (AMD EPYC)."]}